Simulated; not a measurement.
{"formula": "Sc5Zn", "space_group": "C2/m", "property": "magnetic ground state among collinear orders", "method": {"name": "r²SCAN", "program": "dft", "known_error": "On metals with no moment on V to Ni or in an f shell in our tests, it told rightly whether a magnet has a net moment or is an antiferromagnet in 4 of 7, gave moments to 7 of 18 that have no magnetic order, and made weak magnets' moments several times too large. Its competing phases and elements may have used any of our builds. Put on one zero, their energies agreed within 0.13 meV per atom in nine of ten, but about one magnetic run in fifty ended in another state."}, "notes": ["The moments are spins alone, and a site's is that within a sphere whose radius is about 0.4 of its atom's shortest bond.", "A label such as Sc1 counts that element's sites, in the structure's order."], "caution": "Some of these results are doubtful; see the notes after them.", "values": {"magnetic_order": "antiferromagnetic", "kind_of_order_is_decided_in_this_method": false, "net_moment_μB_per_formula_unit": 0.0, "site_moments_μB": {"Sc1": [0.22, -0.22], "Sc2": [0.31, -0.31], "Sc3": [0.05, -0.05]}, "list_of_orders": [{"order": "the ground state's order (spins opposed in none of the Sc2–Sc2 pairs at 3.40 Å, all at 4.77 Å and none of the Sc1–Sc1 pairs at 5.86 Å)", "energy_meV_per_magnetic_atom": -1.9}, {"order": "spins opposed in 3/4 of the Sc2–Sc2 pairs at 3.40 Å and all at 4.77 Å (0.2 μB on only 2/3 of the Sc)", "energy_meV_per_magnetic_atom": -0.1}, {"order": "parallel spins", "energy_meV_per_magnetic_atom": 0}]}, "structure": {"cell": {"a": 11.271, "b": 3.385, "c": 7.834, "beta": 112.73}, "sites": [["Sc", "2a", 0, 0, 0], ["Sc", "4i", 0.3289, 0, 0.1982], ["Sc", "4i", 0.358, 0, 0.6369], ["Zn", "2c", 0, 0, 0.5]], "relaxed_in": "r²SCAN", "starting_structure": "a calculated one from the Alexandria database"}, "ground_state": {"method": "r²SCAN", "program": "dft", "energy_above_hull_meV_per_atom": 64}, "notes_on_the_results": {"notes": ["By their coarse meshes of k-points, the list's energies can be several meV off.", "The magnetic order is undecided, since the lowest states are too close to rank with confidence. One of them has a net moment of 1.2 μB per formula unit, and the values are for another. Spins are parallel out to 3.42 Å, and opposed in all of the Sc2–Sc2 pairs at 4.81 Å and in none of the Sc1–Sc2 pairs at 4.81 Å. The spins form (001) layers 1.4 to 4.4 Å apart, three up and three down. DFT often gives a metal weak moments that the real one lacks, so this one's may not be real.", "This is the lowest state found from 15 collinear starts. The list's distances and energies, per magnetic atom, are from rougher runs with fewer k-points, on the structure relaxed from parallel spins. With the two compared states relaxed and with the full k-points, this state lies 3.5 meV per magnetic atom below parallel spins. The list leaves out further states, from +3.0 up. The atoms that count as magnetic here are 3/5 of the Sc."]}}